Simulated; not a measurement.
{"series": "Monolayers with Cr on the site of an anion", "what_changes": "the host", "about": "These values are gathered from the members' own records, and the series may have further members that aren't given here. A pair of members is compared in the methods that have both. The methods disagree on it if two put it in opposite orders, each by more than any stated margin, and it's otherwise too close to tell if one is within that margin. Signs are counted likewise. A percentage is null where the mean size is within the margin. Agreement between methods doesn't show that they're right.", "quantities": [{"quantity": "the neutral defect's formation energy, with every element from its own phase, in eV", "methods_and_checks": ["Plane-wave DFT, of single defects or pairs in free-standing monolayers, in cells of 72 to 252 sites at Γ, with no spin–orbit coupling. Each charge's lowest shape and spin was searched for, and charged cells are corrected to a lone defect. HSE06, r²SCAN+rVV10 and rev-vdW-DF2 are relaxed on their own lattices. The screened hybrid, whose exact exchange follows the sheet's screening, is a single point on HSE06's structure. X_Y is X on a site of Y, v a vacancy, ad an adatom and i an interstitial. The levels missed their lab check, by about 15% of the gap against 12 that were measured on substrates, and ordered those no better than chance. HSE06's type of doping was right in 24 of 26 cases. No formation energy was checked against a measurement."], "members": [{"member": "Cr_S in MoS₂", "note": "Its reservoir is a metal that HSE06 suits poorly.", "HSE06": 3.21, "r²SCAN+rVV10": 3.78, "rev-vdW-DF2": 4.25}, {"member": "Cr_S in WS₂", "note": "Its reservoir is a metal that HSE06 suits poorly.", "HSE06": 3.67, "r²SCAN+rVV10": 4.17, "rev-vdW-DF2": 4.58}, {"member": "Cr_Se in WSe₂", "note": "Its reservoir is a metal that HSE06 suits poorly.", "HSE06": 3.51, "r²SCAN+rVV10": 3.94, "rev-vdW-DF2": 4.27}, {"member": "Cr_Se in MoSe₂", "note": "Its reservoir is a metal that HSE06 suits poorly.", "HSE06": 3.18, "r²SCAN+rVV10": 3.7, "rev-vdW-DF2": 4.08}, {"member": "Cr_Te in MoTe₂", "note": "Its reservoir is a metal that HSE06 suits poorly.", "HSE06": 2.77, "r²SCAN+rVV10": 3.26, "rev-vdW-DF2": 3.64}, {"member": "Cr_N in h-BN", "note": "Its reservoir is a metal that HSE06 suits poorly. At the charge 0, r²SCAN+rVV10 has another shape or spin than HSE06, and rev-vdW-DF2 starts from that. The defect bends or strains the whole cell, so its energies depend on the cell's size, and a substrate would change them.", "HSE06": 9.35, "r²SCAN+rVV10": 9.72, "rev-vdW-DF2": 9.51}, {"member": "Cr_Se in InSe", "note": "Its reservoir is a metal that HSE06 suits poorly.", "HSE06": 3.67, "r²SCAN+rVV10": 4.05, "rev-vdW-DF2": 4.21}, {"member": "Cr_S in HfS₂", "note": "Its reservoir is a metal that HSE06 suits poorly. A carrier spreads over the cell, so this value depends on the cell's size. In r²SCAN+rVV10 it moves by +0.16 eV from Γ to the zone's boundary.", "HSE06": 4.76, "r²SCAN+rVV10": 5.2, "rev-vdW-DF2": 5.3}, {"member": "Cr_Se in PtSe₂", "note": "Its reservoir is a metal that HSE06 suits poorly. The defect overlaps its images, so this value depends on the cell's size. In r²SCAN+rVV10 it moves by +0.20 eV from Γ to the zone's boundary.", "HSE06": 1.9, "r²SCAN+rVV10": 2.23, "rev-vdW-DF2": 2.6}, {"member": "Cr_S in SnS₂", "note": "Its reservoir is a metal that HSE06 suits poorly. At the charge 0, r²SCAN+rVV10 has another shape or spin than HSE06, and rev-vdW-DF2 starts from that. At the charge 0 the same atoms were 1.9 eV lower as another defect, in HSE06, which isn't counted.", "HSE06": 2.36, "r²SCAN+rVV10": 2.85}], "agreement": {"margin": 0.1, "all methods": {"on_each_member's_sign": {"agree": 10, "disagree": 0}, "on_each_pair's_order": {"agree": 40, "disagree": 0, "too_close_to_tell": 5}}, "r²SCAN+rVV10 against HSE06": {"on_each_member's_sign": {"agree": 10, "disagree": 0}, "on_each_pair's_order": {"agree": 43, "disagree": 0, "too_close_to_tell": 2}, "mean_difference": 0.452, "mean_absolute_difference_as_percent_of_the_mean_size": 11.8, "mean_absolute_difference_in_changes_between_members_as_percent_of_their_mean_size": 4.5}, "rev-vdW-DF2 against HSE06": {"on_each_member's_sign": {"agree": 9, "disagree": 0}, "on_each_pair's_order": {"agree": 31, "disagree": 0, "too_close_to_tell": 5}, "mean_difference": 0.713, "mean_absolute_difference_as_percent_of_the_mean_size": 17.8, "mean_absolute_difference_in_changes_between_members_as_percent_of_their_mean_size": 14.8}}}, {"quantity": "the (+1/0) level, in eV above the middle of each method's own gap", "methods_and_checks": ["Plane-wave DFT, of single defects or pairs in free-standing monolayers, in cells of 72 to 252 sites at Γ, with no spin–orbit coupling. Each charge's lowest shape and spin was searched for, and charged cells are corrected to a lone defect. HSE06, r²SCAN+rVV10 and rev-vdW-DF2 are relaxed on their own lattices. The screened hybrid, whose exact exchange follows the sheet's screening, is a single point on HSE06's structure. X_Y is X on a site of Y, v a vacancy, ad an adatom and i an interstitial. The levels missed their lab check, by about 15% of the gap against 12 that were measured on substrates, and ordered those no better than chance. HSE06's type of doping was right in 24 of 26 cases. No formation energy was checked against a measurement."], "members": [{"member": "Cr_S in MoS₂", "note": "HSE06's gap is 2.22 eV.", "HSE06": -0.54, "screened hybrid": -0.55, "r²SCAN+rVV10": -0.6, "rev-vdW-DF2": -0.65}, {"member": "Cr_S in WS₂", "note": "HSE06's gap is 2.36 eV.", "HSE06": -0.56, "screened hybrid": -0.6, "r²SCAN+rVV10": -0.64, "rev-vdW-DF2": -0.74}, {"member": "Cr_Se in WSe₂", "note": "HSE06's gap is 2.08 eV.", "HSE06": -0.61, "screened hybrid": -0.64, "r²SCAN+rVV10": -0.67, "rev-vdW-DF2": -0.75}, {"member": "Cr_Se in MoSe₂", "note": "HSE06's gap is 1.98 eV.", "HSE06": -0.6, "screened hybrid": -0.59, "r²SCAN+rVV10": -0.61, "rev-vdW-DF2": -0.66}, {"member": "Cr_Te in MoTe₂", "note": "HSE06's gap is 1.57 eV.", "HSE06": -0.57, "screened hybrid": -0.54, "r²SCAN+rVV10": -0.56, "rev-vdW-DF2": -0.56}, {"member": "Cr_N in h-BN", "note": "HSE06's gap is 5.67 eV. At the charge 0, r²SCAN+rVV10 has another shape or spin than HSE06, and rev-vdW-DF2 starts from that.", "HSE06": -1.12, "screened hybrid": -0.89, "r²SCAN+rVV10": -1.53, "rev-vdW-DF2": -1.54}, {"member": "Cr_Se in InSe", "note": "HSE06's gap is 2.27 eV.", "HSE06": -0.14, "screened hybrid": -0.21, "r²SCAN+rVV10": -0.33, "rev-vdW-DF2": -0.24}, {"member": "Cr_S in HfS₂", "note": "HSE06's gap is 2.18 eV. A carrier spreads over the cell, so this is a shallow, band-like level whose depth is mostly set by the cell's size, above all in the screened hybrid. In r²SCAN+rVV10 it moves by +0.06 eV from Γ to the zone's boundary.", "HSE06": 0.83, "screened hybrid": 0.86, "r²SCAN+rVV10": 0.59, "rev-vdW-DF2": 0.39}, {"member": "Cr_Se in PtSe₂", "note": "HSE06's gap is 1.98 eV.", "HSE06": -0.62, "screened hybrid": -0.65, "r²SCAN+rVV10": -0.66, "rev-vdW-DF2": -0.64}, {"member": "Cr_S in SnS₂", "note": "HSE06's gap is 2.52 eV. At the charge 0, r²SCAN+rVV10 has another shape or spin than HSE06, and rev-vdW-DF2 starts from that. At the charge 0 the same atoms were 1.9 eV lower as another defect, in HSE06, which isn't counted.", "HSE06": 0.5, "screened hybrid": 0.51, "r²SCAN+rVV10": 0.39}], "agreement": {"margin": 0.1, "all methods": {"on_each_member's_sign": {"agree": 10, "disagree": 0}, "on_each_pair's_order": {"agree": 30, "disagree": 0, "too_close_to_tell": 15}}, "screened hybrid against HSE06": {"on_each_member's_sign": {"agree": 10, "disagree": 0}, "on_each_pair's_order": {"agree": 30, "disagree": 0, "too_close_to_tell": 15}, "mean_difference": 0.013, "mean_absolute_difference_as_percent_of_the_mean_size": 8.0, "mean_absolute_difference_in_changes_between_members_as_percent_of_their_mean_size": 13.0}, "r²SCAN+rVV10 against HSE06": {"on_each_member's_sign": {"agree": 10, "disagree": 0}, "on_each_pair's_order": {"agree": 30, "disagree": 0, "too_close_to_tell": 15}, "mean_difference": -0.119, "mean_absolute_difference_as_percent_of_the_mean_size": 19.9, "mean_absolute_difference_in_changes_between_members_as_percent_of_their_mean_size": 22.6}, "rev-vdW-DF2 against HSE06": {"on_each_member's_sign": {"agree": 9, "disagree": 0}, "on_each_pair's_order": {"agree": 21, "disagree": 0, "too_close_to_tell": 15}, "mean_difference": -0.162, "mean_absolute_difference_as_percent_of_the_mean_size": 26.5, "mean_absolute_difference_in_changes_between_members_as_percent_of_their_mean_size": 34.8}}}, {"quantity": "the (0/-1) level, in eV above the middle of each method's own gap", "methods_and_checks": ["Plane-wave DFT, of single defects or pairs in free-standing monolayers, in cells of 72 to 252 sites at Γ, with no spin–orbit coupling. Each charge's lowest shape and spin was searched for, and charged cells are corrected to a lone defect. HSE06, r²SCAN+rVV10 and rev-vdW-DF2 are relaxed on their own lattices. The screened hybrid, whose exact exchange follows the sheet's screening, is a single point on HSE06's structure. X_Y is X on a site of Y, v a vacancy, ad an adatom and i an interstitial. The levels missed their lab check, by about 15% of the gap against 12 that were measured on substrates, and ordered those no better than chance. HSE06's type of doping was right in 24 of 26 cases. No formation energy was checked against a measurement."], "members": [{"member": "Cr_S in MoS₂", "note": "HSE06's gap is 2.22 eV.", "HSE06": 0.42, "screened hybrid": 0.45, "r²SCAN+rVV10": 0.42, "rev-vdW-DF2": 0.37}, {"member": "Cr_S in WS₂", "note": "HSE06's gap is 2.36 eV.", "HSE06": 0.53, "screened hybrid": 0.5, "r²SCAN+rVV10": 0.46, "rev-vdW-DF2": 0.37}, {"member": "Cr_Se in WSe₂", "note": "HSE06's gap is 2.08 eV.", "HSE06": 0.35, "screened hybrid": 0.33, "r²SCAN+rVV10": 0.31, "rev-vdW-DF2": 0.23}, {"member": "Cr_Se in MoSe₂", "note": "HSE06's gap is 1.98 eV.", "HSE06": 0.23, "screened hybrid": 0.27, "r²SCAN+rVV10": 0.26, "rev-vdW-DF2": 0.23}, {"member": "Cr_Te in MoTe₂", "note": "HSE06's gap is 1.57 eV.", "HSE06": 0.04, "screened hybrid": 0.1, "r²SCAN+rVV10": 0.08, "rev-vdW-DF2": 0.13}, {"member": "Cr_N in h-BN", "note": "HSE06's gap is 5.67 eV. At the charge 0, r²SCAN+rVV10 has another shape or spin than HSE06, and rev-vdW-DF2 starts from that.", "HSE06": 1.88, "screened hybrid": 2.11, "r²SCAN+rVV10": 1.34, "rev-vdW-DF2": 1.31}, {"member": "Cr_Se in InSe", "note": "HSE06's gap is 2.27 eV. At the charge -1, r²SCAN+rVV10 has another shape or spin than HSE06, and rev-vdW-DF2 starts from that.", "HSE06": 1.19, "screened hybrid": 1.21, "r²SCAN+rVV10": 1.14, "rev-vdW-DF2": 1.07}, {"member": "Cr_S in HfS₂", "note": "No such level was found in or near the gap."}, {"member": "Cr_Se in PtSe₂", "note": "HSE06's gap is 1.98 eV.", "HSE06": 0.02, "screened hybrid": 0.03, "r²SCAN+rVV10": 0.05, "rev-vdW-DF2": 0.1}, {"member": "Cr_S in SnS₂", "note": "HSE06's gap is 2.52 eV. At the charge 0, r²SCAN+rVV10 has another shape or spin than HSE06, and rev-vdW-DF2 starts from that. At the charge 0 the same atoms were 1.9 eV lower as another defect, in HSE06, which isn't counted. At the charge -1 the same atoms were 1.1 eV lower as another defect, in r²SCAN+rVV10's rough search, which isn't counted.", "HSE06": 0.84, "screened hybrid": 0.75, "r²SCAN+rVV10": 0.66}], "agreement": {"margin": 0.1, "all methods": {"on_each_member's_sign": {"agree": 7, "disagree": 0, "too_close_to_tell": 2}, "on_each_pair's_order": {"agree": 30, "disagree": 0, "too_close_to_tell": 6}}, "screened hybrid against HSE06": {"on_each_member's_sign": {"agree": 7, "disagree": 0, "too_close_to_tell": 2}, "on_each_pair's_order": {"agree": 32, "disagree": 0, "too_close_to_tell": 4}, "mean_difference": 0.0278, "mean_absolute_difference_as_percent_of_the_mean_size": 9.6, "mean_absolute_difference_in_changes_between_members_as_percent_of_their_mean_size": 13.8}, "r²SCAN+rVV10 against HSE06": {"on_each_member's_sign": {"agree": 7, "disagree": 0, "too_close_to_tell": 2}, "on_each_pair's_order": {"agree": 32, "disagree": 0, "too_close_to_tell": 4}, "mean_difference": -0.0867, "mean_absolute_difference_as_percent_of_the_mean_size": 17.8, "mean_absolute_difference_in_changes_between_members_as_percent_of_their_mean_size": 26.0}, "rev-vdW-DF2 against HSE06": {"on_each_member's_sign": {"agree": 6, "disagree": 0, "too_close_to_tell": 2}, "on_each_pair's_order": {"agree": 22, "disagree": 0, "too_close_to_tell": 6}, "mean_difference": -0.106, "mean_absolute_difference_as_percent_of_the_mean_size": 25.5, "mean_absolute_difference_in_changes_between_members_as_percent_of_their_mean_size": 31.7}}}]}